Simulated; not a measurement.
{"formula": "Cd3BeS4", "space_group": "I-42m", "property": "point defect", "of": {"defect": "Cd on S's site"}, "method": {"name": "HSE06 supercell at one k-point, with the atoms held where r²SCAN left them after a search in PBEsol, and corrected for its size", "program": "VASP 6.6.1, with our DFT code for the band gap and the permittivities, and pydefect 0.10.1 for the correction"}, "notes": ["Charges from +2 to −4 were calculated, in a supercell of 48 atoms whose images lie 10.5 Å apart. There, at one mean-value k-point, away from Γ, VASP relaxed 24 defect structures with PBEsol, and then, with r²SCAN, the best at each charge that the defect held. A relaxation stops, often at its first step in the second functional, once it is predicted to gain under 4 meV more in the first or 8 meV in the second, and that gain is counted. One that runs out of steps may have up to 50 meV left. The size correction (after Kumagai and Oba) uses a static permittivity of 8.9 to 9.2 by axis.", "Only the nearest neighbours are listed, so longer bonds may be left out.", "The remaining notes are on the crystal's structure and ground state.", "The gap in r²SCAN is typically 20 to 30% too narrow, by our tests."], "caution": "Some of these results are doubtful; see the notes after them.", "values": {"host_band_gap_eV": 2.71, "stable_charges": [2, 1, 0], "transition_levels": [{"charges": "+2/+1", "above_valence_band_eV": 1.91, "below_conduction_band_eV": 0.79}, {"charges": "+1/0", "above_valence_band_eV": 2.22, "below_conduction_band_eV": 0.49}]}, "structure": {"cell": {"a": 5.634, "c": 11.119}, "sites": [["Cd", "2a", 0, 0, 0], ["Cd", "4d", 0, 0.5, 0.25], ["Be", "2b", 0, 0, 0.5], ["S", "8i", 0.2186, 0.2186, 0.3887]], "relaxed_in": "r²SCAN", "starting_structure": "a calculated one from the Alexandria database"}, "ground_state": {"method": "r²SCAN", "program": "our DFT code", "energy_above_hull_meV_per_atom": 32, "magnetic_order": "none"}, "notes_on_the_results": {"notes": ["VASP then ran HSE06 on four of the defect's structures and on the perfect cell, with the atoms held. Those are the states that were stable in r²SCAN or might become so, and the hybrid hasn't tested any other charge. The valence-band top is the perfect cell's highest level, moved by r²SCAN's step from its k-point to the true top, and the gap of 2.7 eV is HSE06's by our DFT code.", "As the Fermi level rises through the gap, the defect's charge goes from +2 to +1, then 0. (+2/+1) lies 1.91 eV above the valence-band top and 0.79 eV below the conduction-band bottom. (+1/0) lies 2.22 eV above the valence-band top and 0.49 eV below the conduction-band bottom. No negative state was found to be stable in the gap (though the crossing (0/−1) lies only 0.25 eV inside the conduction band).", "Counting from the valence-band top, the study from r²SCAN's energies, in the same gap, has (+2/+1) at 1.82 eV; (+1/0) at 2.13 eV.", "At a charge of 0, it has 3 Cd at 2.63 to 2.84 Å and 1 Be at 2.68 Å, where S had 1 Be at 2.14 Å and 3 Cd at 2.53 to 2.56 Å, and lies 0.7 Å off the site, and one Be atom has moved 0.8 Å away from the defect's site. At a charge of +1, with one unpaired electron and 70% of the atoms' spin on three Cd and two S, it has 1 Be at 2.69 Å, 3 Cd at 2.74 to 2.83 Å and 2 S at 3.10 Å, where S had 1 Be at 2.14 Å and 3 Cd at 2.53 to 2.56 Å, and lies 0.6 Å off the site, and one Be atom has moved 0.8 Å away from the defect's site. At a charge of +2, it has 1 Be at 2.70 Å, 3 Cd at 2.92 to 3.00 Å and 1 S at 3.26 Å, where S had 1 Be at 2.14 Å and 3 Cd at 2.53 to 2.56 Å, and one Be atom has moved 0.8 Å away from the defect's site.", "HSE06 often makes so wide a gap too narrow, by a few tenths of an eV or, in the widest, by over 2 eV, so levels may lie further from one edge or both than is given, and one just inside the true gap may be missed."], "on_the_method": {"known_error": "This sort of defect wasn't checked systematically, but donors' levels deeper than 0.1 eV were 0.3 eV from measured ones on average, and anion vacancies' 0.5 eV."}}, "run_times": {"this_property": ["Our DFT code, r²SCAN single point (8 atoms, 75 k-points): 5 s on 4 vCPUs (AMD EPYC 9R45).", "Our DFT code, HSE06 single point with band energies (8 atoms, 75 k-points, bands at 2 k-points): 43 s on 16 vCPUs (Intel Xeon).", "Our DFT code, r²SCAN single point with band energies (8 atoms, 5×5×5 k-mesh, bands at 4 k-points): 8 s on 4 vCPUs (Intel Xeon Platinum 8175M).", "Our DFT code, r²SCAN DFPT Γ-point phonons, permittivity and Born charges with their ground state (8 atoms, 5×5×5 k-mesh, further k-points of its own for the field's response): 28 s on 16 vCPUs (AMD EPYC).", "pydefect, finite-size charge corrections, 29 runs: 2 to 3 s each on 4 vCPUs, summing to 69 s.", "Its runs, timed or not, include those on the perfect crystal, and the semilocal search for the defect's structures."]}}